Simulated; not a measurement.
{"formula": "Ba3GaS4Br", "space_group": "Pnma", "property": "surface energy and band edges", "of": {"face": "(0 1 1)", "termination": "Br, with Ba at 0.17 Å beneath it as cut"}, "method": {"name": "r²SCAN+rVV10 on a slab, with HSE06 for the band edges that are marked so", "program": "dft", "known_error": "In our tests on ten faces, ionisation energies were on average 0.4 eV off in HSE06 and 0.8 in r²SCAN, and up to 1.1 and 1.7 too low (MgO), and seven faces' affinities 0.3 and 0.4 eV off on average, and up to 0.9 and 1.2; the surface energy is untested."}, "notes": ["The cut breaks 12.6 Ba–S (3.07 to 3.62 Å) and 5.0 Ba–Br (3.42 to 3.65 Å) bonds per nm², for the two new faces together.", "The slab is bare and stoichiometric. A learned potential (PET-OMat) chose its cut and starting positions, from which r²SCAN+rVV10 relaxed it, with its middle held. A reconstruction may have been missed.", "The remaining notes are on the crystal's structure and ground state.", "The gap in r²SCAN+rVV10 is typically 20 to 30% too narrow, by our tests."], "values": {"surface_energy_J_per_m2": 0.5, "ionisation_energy_eV": 4.61, "electron_affinity_eV": 1.14, "ionisation_energy_hse06_eV": 4.96, "electron_affinity_hse06_eV": 0.89, "gap_at_face_eV": 3.48, "tensile_surface_stress_averaged_over_directions_N_per_m": 0.2, "outer_atoms_move_out_from_slab_middle_A": {"Br": 0.1}}, "structure": {"cell": {"a": 12.38, "b": 9.638, "c": 8.455}, "sites": [["Ba", "4c", 0.0244, 0.25, 0.0845], ["Ba", "8d", 0.164, 0.0198, 0.5864], ["Ga", "4c", 0.3936, 0.25, 0.8093], ["S", "4c", 0.2136, 0.25, 0.8593], ["S", "4c", 0.4925, 0.25, 0.0355], ["S", "8d", 0.0724, 0.549, 0.1869], ["Br", "4c", 0.267, 0.25, 0.3293]], "relaxed_in": "r²SCAN+rVV10", "starting_structure": "a measured one from the Crystallography Open Database", "slab": {"atoms": 108, "thickness_A": 19.1, "surface_cell": {"a": 12.38, "b": 12.82, "gamma": 90.0}}}, "ground_state": {"method": "r²SCAN+rVV10", "program": "dft", "energy_above_hull_meV_per_atom": 0, "magnetic_order": "none"}, "run_times": {"this_property": ["The learned potential PET-OMat, first guess at the structure, which DFT may not use (36 atoms): 8 s on 4 vCPUs (AMD EPYC).", "The learned potential PET-OMat, screening and relaxations of candidate slabs, 4 runs: from 76 s (at most 128 atoms, 1 face) to 8.5 min (at most 128 atoms, 12 faces) on 16 vCPUs (AMD EPYC), summing to 15 min.", "r²SCAN+rVV10 relaxation in a fixed cell, 6 runs (4 k-points, cell with vacuum): from 38 s (72 atoms, 4 steps) to 3.5 min (72 atoms, 5 steps) on 16 vCPUs, summing to 8.0 min.", "r²SCAN+rVV10 single point, 14 runs: from 9 s (36 atoms, 18 k-points) to 2.5 min (72 atoms, 42 k-points, cell with vacuum) on 16 vCPUs, summing to 10 min.", "r²SCAN+rVV10 single point (36 atoms, 4 k-points, cell with vacuum): 54 s on 4 vCPUs (Intel Xeon).", "r²SCAN+rVV10 single point with band energies, 3 runs (cell with vacuum): from 88 s (72 atoms, 9 k-points, bands at 14 k-points) to 3.6 min (108 atoms, 4 k-points, bands at 12 k-points) on 16 vCPUs, summing to 8.1 min.", "r²SCAN+rVV10 single point with band energies (36 atoms, 8 k-points, bands at 1 k-point): 30 s on 4 vCPUs (Intel Xeon).", "HSE06 single point with band energies (36 atoms, 4 k-points, bands at 1 k-point): 37 s on 32 vCPUs (Intel Xeon).", "HSE06 single point, 3 runs (cell with vacuum): from 49 s (72 atoms, 1 k-point) to 1.7 min (72 atoms, 2 k-points) on 16 vCPUs (AMD EPYC), summing to 3.4 min.", "Together these used 12 vCPU-hours.", "These runs were for 4 cuts of its faces together."]}}